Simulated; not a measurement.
{"formula": "Li2PbSnBr6", "space_group": "R3", "property": "effective masses", "method": {"name": "r²SCAN+rVV10 without spin–orbit coupling or phonons, as the bare bands' conductivity masses, averaged over each edge's carriers at 300 K", "program": "The DFT code and BoltzTraP2 26.3.1"}, "notes": ["A carrier's mass is the harmonic mean over directions.", "The distance to the next band is the least at one k-point, among the states within 0.1 eV of the edge.", "Spin–orbit coupling on its heavy atoms can change the masses markedly.", "Coordinates of k are in the reciprocal axes of the conventional cell.", "The remaining notes are on the crystal's structure and ground state.", "Without spin–orbit coupling, the gap in r²SCAN+rVV10 of a halide of Tl or Pb is typically about 10% too narrow.", "With spin–orbit coupling a gap in r²SCAN+rVV10 is usually too narrow, so it needn't be nearer the real one than the gap without."], "caution": "Some of these results are doubtful; see the notes after them.", "values": {"electron_mass_mₑ": 1.5, "electron_masses_by_direction_mₑ": {"in the ab plane": 1.4, "along c": 1.8}, "electron_density_of_states_mass_mₑ": 7.1, "effective_density_of_conduction_states_at_300_K_per_cm3": 4.8e+20, "conduction_bottom_at": "near k = (0.52, −0.39, 0.84)", "distance_to_the_next_conduction_band_eV": 0.07, "hole_mass_mₑ": 5.1, "hole_masses_by_direction_mₑ": {"in the ab plane": 3.7, "along c": 21}, "hole_density_of_states_mass_mₑ": 11, "effective_density_of_valence_states_at_300_K_per_cm3": 9.6e+20, "valence_top_at": "near k = (0.1, 0.12, 0.48)", "distance_to_the_next_valence_band_eV": 0.43}, "structure": {"cell": {"a": 7.255, "c": 18.781}, "sites": [["Li", "3a", 0, 0, 0], ["Li", "3a", 0, 0, 0.4942], ["Pb", "3a", 0, 0, 0.1965], ["Sn", "3a", 0, 0, 0.6925], ["Br", "9b", 0.0063, 0.398, 0.7566], ["Br", "9b", 0.0093, 0.6067, 0.258]], "relaxed_in": "r²SCAN+rVV10", "starting_structure": "a calculated one from the Alexandria database"}, "ground_state": {"method": "r²SCAN+rVV10", "program": "dft", "energy_above_hull_meV_per_atom": 28, "magnetic_order": "none"}, "notes_on_the_results": {"notes": ["The valence band comes within 0.02 eV of its top at Γ too."], "on_the_method": {"known_error": "We have no test on bands as narrow as its holes', whose masses depend strongly on the functional, and whose real carriers often hop as small polarons."}}, "run_times": {"this_property": ["r²SCAN+rVV10 single point with band energies, 2 runs (10 atoms, 50 k-points): 10 s (bands at 2 k-points) and 17 s (bands at 40 k-points) on 4 vCPUs (Intel Xeon).", "r²SCAN+rVV10 single point with band energies, 5 runs (10 atoms, 50 k-points): from 9 s (bands at 139 k-points) to 26 s (bands at 320 k-points) on 16 vCPUs (Intel Xeon), summing to 88 s.", "BoltzTraP2, band interpolation and Boltzmann transport (10 atoms, 5 bands, 693 irreducible k-points): 24 s on 4 vCPUs (Intel Xeon).", "Together these used 27 vCPU-minutes."]}}